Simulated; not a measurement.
{"formula": "C3H12F3N", "space_group": "Pnma", "property": "band gap", "method": {"name": "HSE06, without phonons or spin–orbit coupling, but for the values that name the coupling", "program": "dft", "known_error": "In our tests on crystals of molecules or rare-gas atoms, HSE06's gap was 2 to 4.6 eV narrower than our G₀W₀'s and 3.8 narrower than one measured band gap, though 0.3 above one edge of absorption."}, "notes": ["Coordinates of k are in the reciprocal axes of the conventional cell."], "values": {"band_gap_eV": 9.46, "gap_type": "indirect, but nearly direct", "valence_top_at": "zone-boundary point k = (0.5, 0, 0)", "conduction_bottom_at": "Γ", "least_direct_gap_eV": 9.49, "least_direct_gap_at": "Γ", "band_gap_with_spin_orbit_eV": 9.46}, "structure": {"cell": {"a": 10.406, "b": 9.217, "c": 6.206}, "sites": [["C", "4c", 0.0778, 0.25, 0.0377], ["C", "8d", 0.0673, 0.6176, 0.7197], ["H", "4c", 0.0047, 0.25, 0.912], ["H", "4c", 0.0827, 0.25, 0.3703], ["H", "8d", -0.0062, 0.023, 0.2596], ["H", "8d", 0.1088, 0.6193, 0.5588], ["H", "8d", 0.1433, 0.6183, 0.8399], ["H", "8d", 0.1369, 0.1529, 0.0261], ["H", "8d", 0.2487, 0.6382, 0.163], ["N", "4c", 0.0124, 0.25, 0.2507], ["F", "4c", 0.1812, 0.25, 0.5745], ["F", "8d", 0.1928, 0.5641, 0.2309]], "relaxed_in": "r²SCAN+rVV10", "starting_structure": "a calculated one from the Materials Project"}, "ground_state": {"method": "r²SCAN+rVV10", "program": "dft", "energy_above_hull_meV_per_atom": 80, "band_gap_eV": 8.1, "magnetic_order": "none"}, "notes_on_the_results": {"notes": ["Spin–orbit coupling doesn't change the gap in r²SCAN on this structure, and so is taken not to change HSE06's."]}, "run_times": {"this_property": ["HSE06 single point with band energies (76 atoms, 12 k-points, bands at 6 k-points): 41 s on 16 vCPUs (Intel Xeon).", "r²SCAN single point, 2 runs (76 atoms): 9 s (16 k-points) and 17 s (60 k-points) on 16 vCPUs (Intel Xeon).", "r²SCAN single point with band energies, 2 runs (76 atoms, 16 k-points): 16 s (bands at 15 k-points) and 26 s (bands at 55 k-points) on 16 vCPUs (Intel Xeon).", "r²SCAN+SOC single point with band energies (76 atoms, 16 k-points, with a search for the band edges over many further k-points): 38 s on 16 vCPUs (Intel Xeon).", "Together these used 39 vCPU-minutes.", "Of these, the runs added for a study of the band edges with spin–orbit coupling (methods run: r²SCAN, r²SCAN+SOC) used 28 vCPU-minutes.", "A calculation may also rest on runs that weren't added for it."]}}